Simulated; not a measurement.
{"material": "amorphous GeO₂", "defect": "Ru in place of Ge", "method": "These results are calculated by density functional theory, in the hybrid HSE06 unless a key names another functional. The film is modelled by 6 periodic cells, with no surface, which were chosen from 11 for a low energy and a wide gap. First the learned potential PET-MAD-S 1.6 quenched them from the melt at about 60 K/ps, with springs to keep hot anions from pairing. r²SCAN then aged each by keeping whichever of over 100 local disturbances lowered it, and r²SCAN+rVV10 relaxed it to zero stress. Plain r²SCAN then relaxed its atoms once more. Each site is a random Ge atom of a cell. The film only relaxes about the defect, and isn't melted or annealed with it, so an impurity that was there during growth may be bonded otherwise. Our plane-wave PAW DFT code relaxed each charge at fixed volume and spin, first in r²SCAN (500 eV) from distorted starts and from the neighbouring charges' structures, and then in HSE06 (450 eV) from the best of those, at the k-point (¼, ¼, ¼), with Γ too for the band edges. Spin–orbit coupling and zero-point motion are left out. Charged cells have Kumagai and Oba's correction, and vertical levels that of Gake et al., both in our own code, with the film's dielectric constants from perturbation theory in r²SCAN, at Γ in one to three of its cells.", "known_error": "In our tests, mostly on vacancies, H and main-group guests in oxides and nitrides, a site's thermodynamic level in HSE06 moved by 0.05 eV in VASP at the same structures (root mean square), by 0.2 in a cell four times as large, and by 0.2 with 60% more starts, which moved a mean of six sites by 0.1. Most hardly moved, and a few by 1 eV or more. Those starts moved HSE06's vertical levels by 0.4 eV, and formation energies in both HSE06 and r²SCAN by 0.2, apart from two sites in Si₃N₄. Where we compared them, HSE06's gaps of such cells lay from about 1.5 eV under measured ones (SiO₂ and AlN) to about 1 over (Nb₂O₅), so whether a level near an edge is in a real film's gap isn't settled.", "check_against_measurements": "In HSE06, eleven vertical levels in amorphous oxides were 0.9 eV from measured absorption, photoemission and detrapping energies (root mean square), which misses our bar of 0.6, though an absorption also has the attraction that these leave out. The error in a change was 1.2 eV, against 2.1 for predicting none. HSE06's thermodynamic levels in two silicate glasses failed against redox potentials in melts: under 80% of pairs were in order, and changes were worse than predicting none. A melt compensates each charge and these cells don't, and the errors follow the defect's charge, by about 1 eV for each unit.", "definitions": "A level is the Fermi level at which two relaxed charges are equal in energy, whatever barrier lies between them. A vertical level keeps the atoms of its first charge, and has no attraction between electron and hole. Each method's edges are its own highest filled and lowest empty levels of the same cell with nothing added. They can be tail states, and they and the film's own traps can lie on the miscoordinated atoms that a fast quench leaves. U is the level at which a charge gains an electron less that at which it loses one. It is given only at sites where every carrier is on or beside the defect, and the spin on the Ru changes in both steps with no bond between anions made or broken, so its mean needn't be the difference of the mean levels. A carrier counts as spread if under about half of it lies in a sphere of 15 atoms' volume. So small a cell can't hold a shallow, hydrogen-like state. A state with no unpaired electron is spin-restricted. Each method has its own state of each charge, which is the lowest that it found, except that one with a spread carrier has to be 0.7 eV lower to count, and one with a carrier trapped elsewhere 0.5 eV. Charges that weren't tried can be lower, as the film itself can trap further carriers. A bond is any contact within 0.45 Å of the covalent radii's sum that no third atom bridges at over 80°. Formation energies have the Fermi level at the method's own valence edge, and exchange atoms with hcp Ru and Ge. They leave out what the glass itself gained, where undoing the defect shows a gain. If the Ru held all the change, its formal valence would be the charge plus 4. An atom's spin or share is that in its Voronoi cell.", "charges_tried": ["+2", "+1", "0", "−1", "−2"], "site": "4 of 6", "place_angstrom": [5.13, 2.55, 4.39], "bonds_of_the_Ge_that_was_there_in_r2scan": "O at 1.74, O at 1.75, O at 1.75, O at 1.75 Å", "the_host_cells_atoms_by_number_of_bonds_in_r2scan": {"Ge": {"4": 35, "5": 1}, "O": {"2": 71, "3": 1}}, "structure_before_relaxing_made_from_the_r2scan_host": {"lattice_angstrom": [[11.869, 0.055, -0.05], [0.055, 12.059, -0.165], [-0.05, -0.165, 12.231]], "positions_angstrom": {"Ge1": [2.55, 2.88, 2.69], "Ge2": [0.16, 8.13, 9.55], "Ge3": [2.22, 9.86, 6.77], "Ge4": [2.23, 8.12, 4.3], "Ge5": [9.19, 2.96, 6.04], "Ge6": [11.21, 7.44, 3.66], "Ge7": [11.16, 3.97, 8.07], "Ge8": [5.9, 1.23, 11.0], "Ge9": [8.82, 8.25, 9.52], "Ge10": [4.68, 5.85, 8.45], "Ge11": [6.89, 10.37, 10.67], "Ge12": [6.5, 4.24, 6.69], "Ge13": [1.86, 4.73, -0.04], "Ge14": [11.54, 9.73, 1.49], "Ge15": [11.7, 7.22, 0.14], "Ge16": [7.9, 3.45, 0.23], "Ge17": [6.11, 8.48, 0.77], "Ge18": [2.1, 11.96, 1.6], "Ge19": [2.7, 9.53, 9.87], "Ge20": [6.92, 7.27, 6.94], "Ge21": [1.34, 5.29, 4.46], "Ge22": [8.05, 2.07, 3.3], "Ge23": [4.08, 11.91, 5.46], "Ge24": [1.48, 6.04, 7.77], "Ge25": [4.33, 10.14, 2.8], "Ge26": [8.66, 8.74, 4.87], "Ge27": [9.0, 0.45, 7.82], "Ge28": [9.6, 11.22, 3.54], "Ge29": [2.97, 0.39, 11.22], "Ge30": [4.07, 6.73, 11.26], "Ge31": [6.05, 11.85, 8.08], "Ge32": [10.84, 10.35, 6.32], "Ge33": [8.56, 6.64, -0.04], "Ge34": [0.94, 2.29, 9.94], "Ge35": [9.85, 2.2, 10.27], "O36": [4.37, 1.22, 11.84], "O37": [3.28, 5.21, 11.53], "O38": [9.49, 7.68, 3.72], "O39": [2.87, 8.48, 5.87], "O40": [5.21, 7.05, 7.27], "O41": [9.08, 0.69, 3.06], "O42": [11.48, 9.03, -0.09], "O43": [8.48, 9.67, 10.5], "O44": [2.34, 1.27, 9.86], "O45": [1.59, 5.37, 6.18], "O46": [4.82, 11.51, 6.96], "O47": [8.25, 10.3, 4.19], "O48": [10.06, 11.11, 7.69], "O49": [2.01, 1.22, 2.9], "O50": [0.86, 10.82, 2.06], "O51": [10.17, 6.46, 0.57], "O52": [7.54, 5.65, 6.63], "O53": [7.71, 5.16, 0.26], "O54": [5.86, 9.32, 11.59], "O55": [7.14, 8.13, 5.43], "O56": [6.97, 11.96, 11.39], "O57": [2.97, 5.57, 8.55], "O58": [11.41, 1.43, 10.43], "O59": [11.81, 8.03, 2.08], "O60": [10.42, 8.44, 8.9], "O61": [5.25, 6.39, 10.01], "O62": [7.65, 2.96, 6.9], "O63": [6.16, 10.44, 9.09], "O64": [4.88, 11.04, 4.17], "O65": [0.99, 5.97, 0.82], "O66": [6.55, 1.58, 4.04], "O67": [5.6, 1.16, 9.27], "O68": [3.53, 10.83, 10.68], "O69": [0.2, 6.82, 10.7], "O70": [10.42, 4.11, 6.49], "O71": [7.63, 2.86, 1.83], "O72": [0.49, 8.37, 4.62], "O73": [2.22, 3.44, 1.09], "O74": [8.57, 6.8, 10.47], "O75": [0.52, 10.03, 7.06], "O76": [4.27, 3.02, 2.95], "O77": [3.05, 8.03, 10.7], "O78": [5.58, 4.02, 5.22], "O79": [4.06, 1.57, 5.38], "O80": [1.22, 7.71, 8.17], "O81": [4.9, 7.24, 0.55], "O82": [5.77, 9.34, 2.24], "O83": [9.91, 8.88, 6.08], "O84": [9.36, 2.65, 11.87], "O85": [0.59, 2.75, 8.27], "O86": [3.69, 11.22, 1.59], "O87": [1.74, 0.5, 0.17], "O88": [1.66, 3.67, 3.96], "O89": [2.48, 11.26, 5.71], "O90": [5.43, 4.32, 8.06], "O91": [10.85, 11.23, 4.78], "O92": [9.81, 1.43, 6.62], "O93": [7.74, 8.15, 8.17], "O94": [8.78, 1.07, 9.45], "O95": [2.99, 9.04, 3.05], "O96": [2.46, 6.46, 3.79], "O97": [8.94, 3.17, 4.34], "O98": [7.73, 7.87, 0.89], "O99": [10.05, 10.32, 2.1], "O100": [0.96, 9.63, 10.01], "O101": [9.92, 3.64, 9.26], "O102": [11.85, 5.51, 8.38], "O103": [7.47, 12.08, 7.09], "O104": [0.98, 3.76, 10.89], "O105": [3.17, 9.77, 8.22], "O106": [11.57, 5.76, 3.92], "O107": [6.6, 2.77, 11.36], "Ru108": [5.13, 2.55, 4.39]}}, "gap_in_hse06_ev": 5.14, "gap_in_r2scan_ev": 3.87, "levels": [{"charges": "+2/+1", "above_valence_edge_in_hse06_ev": 0.56, "below_conduction_edge_in_hse06_ev": 4.57, "above_valence_edge_in_r2scan_ev": 0.1}, {"charges": "+1/0", "above_valence_edge_in_hse06_ev": 2.09, "below_conduction_edge_in_hse06_ev": 3.05, "above_valence_edge_in_r2scan_ev": 1.36}, {"charges": "0/−1", "above_valence_edge_in_hse06_ev": 3.4, "below_conduction_edge_in_hse06_ev": 1.73, "above_valence_edge_in_r2scan_ev": 2.67}, {"charges": "−1/−2", "above_valence_edge_in_hse06_ev": 6.02, "below_conduction_edge_in_hse06_ev": -0.88, "above_valence_edge_in_r2scan_ev": 4.75, "notes_on_hse06": ["Here it lies above the conduction edge, so charge −2 is at best metastable."]}], "vertical_levels": [{"from_charge": "+2", "to_charge": "+1", "above_valence_edge_in_hse06_ev": 1.71, "below_conduction_edge_in_hse06_ev": 3.43}, {"from_charge": "+1", "to_charge": "+2", "above_valence_edge_in_hse06_ev": -0.55, "below_conduction_edge_in_hse06_ev": 5.69, "notes_on_hse06": ["Here it lies within the valence band."]}, {"from_charge": "+1", "to_charge": "0", "above_valence_edge_in_hse06_ev": 3.29, "below_conduction_edge_in_hse06_ev": 1.85}, {"from_charge": "0", "to_charge": "+1", "above_valence_edge_in_hse06_ev": 0.23, "below_conduction_edge_in_hse06_ev": 4.91}, {"from_charge": "0", "to_charge": "−1", "above_valence_edge_in_hse06_ev": 4.42, "below_conduction_edge_in_hse06_ev": 0.72}, {"from_charge": "−1", "to_charge": "0", "above_valence_edge_in_hse06_ev": 2.48, "below_conduction_edge_in_hse06_ev": 2.66}, {"from_charge": "−2", "to_charge": "−1", "above_valence_edge_in_hse06_ev": 5.11, "below_conduction_edge_in_hse06_ev": 0.03}], "u_by_charge_in_hse06_ev": {"+1": 1.52, "0": 1.31, "−1": 2.61}, "states_in_hse06": [{"charge": "+2", "unpaired_electrons": 2, "carriers": "on or beside the defect", "lowest_of_the_charges_tried_at_fermi_levels": "below 0.56 eV", "formation_energy_in_r2scan_ev": 2.73, "correction_included_in_hse06_ev": 1.27, "bonds_of_the_added_Ru": "O at 1.75, O at 1.76, O at 1.76, O at 1.76 Å", "atoms_with_most_spin": [{"atom": "Ru108", "spin": 1.09}, {"atom": "O79", "spin": 0.26, "from_the_added_atom_angstrom": 1.8, "bonds": "Ru at 1.76, Ge at 1.89 Å"}, {"atom": "O66", "spin": 0.21, "from_the_added_atom_angstrom": 1.8, "bonds": "Ru at 1.76, Ge at 1.88 Å"}, {"atom": "O76", "spin": 0.18, "from_the_added_atom_angstrom": 1.8, "bonds": "Ru at 1.75, Ge at 1.91 Å"}], "other_minima": [{"uncorrected_energy_over_this_in_hse06_ev": 0.39, "unpaired_electrons": 0}], "unpaired_electrons_tried_in_either_method": [0, 2, 4], "starts": {"HSE06": 2, "r²SCAN": 17}, "largest_force_ev_per_angstrom": 0.03, "relaxed_positions_of_atoms_that_moved_over_0.15_angstrom": {"Ge1": [2.34, 2.87, 2.61], "Ge3": [2.14, 9.7, 6.82], "Ge12": [6.56, 4.29, 6.87], "Ge22": [8.19, 2.1, 3.22], "Ge23": [4.1, 11.69, 5.57], "Ge25": [4.43, 10.09, 2.91], "Ge31": [6.04, 11.99, 8.19], "O46": [4.69, 11.95, 7.13], "O50": [0.97, 10.69, 2.13], "O64": [5.02, 10.9, 4.35], "O67": [5.66, 1.3, 9.38], "O79": [4.02, 1.44, 5.18], "O86": [3.78, 11.32, 1.84], "O89": [2.51, 11.08, 5.71], "O107": [6.49, 2.84, 11.52]}}, {"charge": "+1", "unpaired_electrons": 1, "carriers": "on or beside the defect", "lowest_of_the_charges_tried_at_fermi_levels": "above 0.56 eV and below 2.09 eV", "formation_energy_in_r2scan_ev": 2.83, "correction_included_in_hse06_ev": 0.36, "bonds_of_the_added_Ru": "O at 1.77, O at 1.79, O at 1.83, O at 1.83 Å", "atoms_with_most_spin": [{"atom": "Ru108", "spin": 0.61}, {"atom": "O79", "spin": 0.12, "from_the_added_atom_angstrom": 1.8, "bonds": "Ge at 1.79, Ru at 1.83 Å"}, {"atom": "O78", "spin": 0.11, "from_the_added_atom_angstrom": 1.8, "bonds": "Ru at 1.79, Ge at 1.83 Å"}], "other_minima": [{"uncorrected_energy_over_this_in_hse06_ev": 0.3, "unpaired_electrons": 3}], "unpaired_electrons_tried_in_either_method": [1, 3], "starts": {"HSE06": 2, "r²SCAN": 14}, "largest_force_ev_per_angstrom": 0.036, "relaxed_positions_of_atoms_that_moved_over_0.15_angstrom": {"Ge1": [2.38, 2.85, 2.6], "O46": [4.78, 11.8, 7.03], "O49": [1.86, 1.23, 2.87], "O52": [7.59, 5.67, 6.78], "O76": [4.21, 2.88, 2.74], "O79": [4.04, 1.61, 5.23], "O86": [3.71, 11.33, 1.74], "O88": [1.84, 3.7, 4.0], "O107": [6.51, 2.81, 11.48], "Ru108": [5.12, 2.71, 4.25]}}, {"charge": "0", "unpaired_electrons": 4, "carriers": "on or beside the defect", "lowest_of_the_charges_tried_at_fermi_levels": "above 2.09 eV and below 3.40 eV", "formation_energy_in_r2scan_ev": 4.19, "bonds_of_the_added_Ru": "O at 1.88, O at 1.88, O at 1.91, O at 1.91 Å", "atoms_with_most_spin": [{"atom": "Ru108", "spin": 2.86}, {"atom": "O79", "spin": 0.28, "from_the_added_atom_angstrom": 1.9, "bonds": "Ge at 1.74, Ru at 1.88 Å"}, {"atom": "O78", "spin": 0.27, "from_the_added_atom_angstrom": 1.9, "bonds": "Ge at 1.75, Ru at 1.91 Å"}, {"atom": "O76", "spin": 0.26, "from_the_added_atom_angstrom": 1.9, "bonds": "Ge at 1.75, Ru at 1.88 Å"}], "other_minima": [{"uncorrected_energy_over_this_in_hse06_ev": 0.14, "unpaired_electrons": 0}, {"uncorrected_energy_over_this_in_hse06_ev": 0.23, "unpaired_electrons": 2}], "unpaired_electrons_tried_in_either_method": [0, 2, 4], "starts": {"HSE06": 3, "r²SCAN": 17}, "largest_force_ev_per_angstrom": 0.034, "relaxed_positions_of_atoms_that_moved_over_0.15_angstrom": {"Ge1": [2.2, 2.94, 2.81], "Ge3": [2.15, 9.71, 6.75], "Ge4": [2.12, 8.01, 4.26], "Ge5": [9.33, 2.99, 6.1], "Ge6": [11.04, 7.53, 3.72], "Ge7": [11.25, 3.87, 8.2], "Ge8": [5.85, 1.21, 11.17], "Ge12": [6.68, 4.43, 6.51], "Ge18": [2.13, 11.88, 1.85], "Ge20": [6.9, 7.44, 6.91], "Ge21": [1.0, 5.24, 4.54], "Ge22": [8.21, 2.13, 3.37], "Ge23": [4.14, 11.68, 5.46], "Ge25": [4.4, 9.94, 2.98], "Ge26": [8.56, 8.89, 4.79], "Ge29": [2.95, 0.21, 11.37], "Ge31": [5.99, 12.04, 8.16], "Ge34": [0.93, 2.17, 10.09], "O36": [4.34, 1.02, 12.02], "O38": [9.33, 7.84, 3.62], "O39": [2.71, 8.28, 5.87], "O41": [9.22, 0.78, 2.96], "O42": [11.7, 9.04, -0.03], "O44": [2.32, 1.15, 10.06], "O45": [1.52, 5.21, 6.19], "O46": [4.68, 12.0, 7.06], "O47": [8.27, 10.48, 4.12], "O49": [1.79, 1.25, 2.95], "O50": [1.01, 10.63, 2.29], "O52": [7.63, 5.89, 6.61], "O55": [7.05, 8.34, 5.43], "O58": [11.39, 1.36, 10.62], "O61": [5.27, 6.22, 9.95], "O62": [7.79, 3.16, 6.9], "O64": [5.01, 10.48, 4.52], "O66": [6.78, 1.59, 4.22], "O67": [5.6, 1.28, 9.45], "O70": [10.58, 4.07, 6.6], "O71": [7.69, 3.05, 2.0], "O72": [0.41, 8.48, 4.55], "O76": [3.75, 3.45, 3.44], "O77": [3.09, 7.9, 10.56], "O78": [5.98, 4.19, 4.92], "O79": [4.05, 1.11, 4.73], "O85": [0.6, 2.57, 8.41], "O86": [3.75, 11.28, 2.06], "O87": [1.77, 0.22, 0.35], "O88": [0.99, 3.67, 3.82], "O89": [2.54, 11.05, 5.67], "O90": [5.43, 4.39, 7.72], "O93": [7.7, 8.33, 8.16], "O95": [3.1, 8.77, 3.06], "O96": [2.12, 6.34, 3.77], "O97": [9.18, 3.17, 4.38], "O102": [11.99, 5.38, 8.53], "O103": [7.39, 12.24, 7.15], "O106": [11.25, 5.9, 4.23], "O107": [6.44, 2.75, 11.67]}}, {"charge": "−1", "unpaired_electrons": 3, "carriers": "on or beside the defect", "lowest_of_the_charges_tried_at_fermi_levels": "above 3.40 eV", "formation_energy_in_r2scan_ev": 6.86, "correction_included_in_hse06_ev": 0.23, "bonds_of_the_added_Ru": "O at 1.92, O at 1.93, O at 1.95, O at 1.95 Å", "atoms_with_most_spin": [{"atom": "Ru108", "spin": 2.35}, {"atom": "O79", "spin": 0.16, "from_the_added_atom_angstrom": 1.9, "bonds": "Ge at 1.70, Ru at 1.92 Å"}, {"atom": "O78", "spin": 0.15, "from_the_added_atom_angstrom": 2.0, "bonds": "Ge at 1.72, Ru at 1.95 Å"}, {"atom": "O76", "spin": 0.15, "from_the_added_atom_angstrom": 1.9, "bonds": "Ge at 1.72, Ru at 1.93 Å"}], "other_minima": [{"uncorrected_energy_over_this_in_hse06_ev": 0.9, "unpaired_electrons": 5}], "unpaired_electrons_tried_in_either_method": [1, 3, 5], "starts": {"HSE06": 3, "r²SCAN": 17}, "largest_force_ev_per_angstrom": 0.019, "relaxed_positions_of_atoms_that_moved_over_0.15_angstrom": {"Ge1": [2.24, 3.01, 2.96], "Ge4": [2.08, 8.06, 4.28], "Ge5": [9.37, 3.02, 6.12], "Ge6": [11.01, 7.59, 3.76], "Ge7": [11.29, 3.85, 8.25], "Ge8": [5.86, 1.21, 11.2], "Ge10": [4.74, 5.86, 8.29], "Ge12": [6.7, 4.47, 6.4], "Ge14": [11.67, 9.71, 1.62], "Ge18": [2.13, 11.95, 1.91], "Ge20": [6.9, 7.48, 6.9], "Ge21": [0.94, 5.26, 4.56], "Ge22": [8.23, 2.19, 3.42], "Ge23": [4.17, 11.74, 5.4], "Ge25": [4.37, 9.94, 2.98], "Ge26": [8.53, 8.95, 4.77], "Ge28": [9.66, 11.37, 3.46], "Ge29": [2.96, 0.18, 11.42], "Ge30": [4.07, 6.6, 11.13], "Ge31": [5.97, 12.09, 8.15], "Ge34": [0.94, 2.13, 10.16], "Ge35": [9.86, 2.09, 10.4], "O36": [4.36, 0.98, 12.04], "O38": [9.3, 7.89, 3.61], "O39": [2.69, 8.35, 5.88], "O40": [5.22, 7.22, 7.27], "O41": [9.22, 0.83, 2.92], "O42": [11.79, 9.06, 0.02], "O44": [2.33, 1.11, 10.1], "O45": [1.48, 5.19, 6.21], "O46": [4.68, 12.03, 7.03], "O47": [8.25, 10.53, 4.1], "O48": [9.92, 11.07, 7.62], "O49": [1.76, 1.32, 2.98], "O50": [1.0, 10.69, 2.35], "O52": [7.65, 5.94, 6.63], "O53": [7.76, 5.15, 0.04], "O55": [7.04, 8.4, 5.43], "O58": [11.39, 1.3, 10.64], "O59": [11.68, 7.98, 2.15], "O61": [5.27, 6.2, 9.92], "O62": [7.84, 3.25, 6.91], "O63": [6.1, 10.62, 9.09], "O64": [4.96, 10.41, 4.54], "O66": [6.87, 1.65, 4.31], "O67": [5.61, 1.3, 9.47], "O68": [3.49, 10.65, 10.76], "O70": [10.65, 4.07, 6.65], "O71": [7.83, 3.18, 2.05], "O72": [0.38, 8.57, 4.55], "O73": [2.38, 3.53, 1.3], "O76": [3.57, 3.56, 3.89], "O77": [3.07, 7.88, 10.49], "O78": [6.14, 4.3, 4.79], "O79": [4.14, 1.04, 4.54], "O80": [1.11, 7.63, 8.06], "O81": [4.87, 7.21, 0.4], "O83": [9.88, 8.96, 5.91], "O84": [9.27, 2.52, 11.96], "O85": [0.64, 2.55, 8.49], "O86": [3.73, 11.27, 2.04], "O87": [1.77, 0.26, 0.4], "O88": [0.84, 3.76, 3.74], "O90": [5.46, 4.42, 7.64], "O92": [9.87, 1.48, 6.78], "O93": [7.68, 8.38, 8.15], "O95": [3.06, 8.77, 3.04], "O96": [2.05, 6.39, 3.81], "O97": [9.31, 3.16, 4.41], "O101": [10.02, 3.54, 9.41], "O102": [12.07, 5.33, 8.62], "O103": [7.39, 12.28, 7.16], "O104": [0.96, 3.57, 11.14], "O106": [11.19, 5.99, 4.34], "O107": [6.44, 2.72, 11.76]}}, {"charge": "−2", "unpaired_electrons": 2, "carriers": "on or beside the defect", "formation_energy_in_r2scan_ev": 11.61, "correction_included_in_hse06_ev": 1.05, "bonds_of_the_added_Ru": "O at 2.00, O at 2.00, O at 2.01, O at 2.04 Å", "atoms_with_most_spin": [{"atom": "Ru108", "spin": 1.73}], "other_minima": [{"uncorrected_energy_over_this_in_hse06_ev": 0.01, "unpaired_electrons": 0}, {"uncorrected_energy_over_this_in_hse06_ev": 0.29, "unpaired_electrons": 4, "carriers": "some away from the defect"}], "unpaired_electrons_tried_in_either_method": [0, 2, 4], "starts": {"HSE06": 3, "r²SCAN": 14}, "largest_force_ev_per_angstrom": 0.034, "relaxed_positions_of_atoms_that_moved_over_0.15_angstrom": {"Ge1": [2.27, 3.0, 3.0], "Ge4": [2.09, 8.08, 4.27], "Ge5": [9.37, 3.02, 6.1], "Ge6": [11.04, 7.59, 3.76], "Ge7": [11.3, 3.84, 8.22], "Ge8": [5.86, 1.21, 11.17], "Ge10": [4.77, 5.84, 8.27], "Ge12": [6.7, 4.45, 6.33], "Ge13": [1.9, 4.65, 0.1], "Ge14": [11.67, 9.69, 1.62], "Ge18": [2.12, 11.97, 1.9], "Ge20": [6.92, 7.46, 6.9], "Ge21": [0.98, 5.25, 4.54], "Ge22": [8.22, 2.18, 3.44], "Ge25": [4.37, 9.98, 2.97], "Ge26": [8.55, 8.93, 4.77], "Ge28": [9.65, 11.37, 3.45], "Ge29": [2.95, 0.17, 11.41], "Ge30": [4.08, 6.58, 11.12], "Ge31": [5.96, 12.1, 8.11], "Ge34": [0.94, 2.12, 10.15], "O36": [4.35, 0.99, 12.01], "O38": [9.33, 7.88, 3.61], "O39": [2.68, 8.35, 5.87], "O40": [5.23, 7.23, 7.29], "O41": [9.22, 0.82, 2.89], "O42": [11.77, 9.05, 0.01], "O44": [2.32, 1.08, 10.08], "O45": [1.52, 5.19, 6.19], "O46": [4.67, 12.02, 7.0], "O47": [8.26, 10.51, 4.09], "O48": [9.93, 11.09, 7.62], "O49": [1.67, 1.33, 2.93], "O50": [1.01, 10.68, 2.32], "O52": [7.66, 5.92, 6.7], "O53": [7.76, 5.15, 0.03], "O55": [7.06, 8.37, 5.42], "O58": [11.38, 1.3, 10.63], "O61": [5.28, 6.18, 9.92], "O62": [7.86, 3.26, 6.9], "O63": [6.08, 10.64, 9.07], "O64": [4.95, 10.47, 4.52], "O66": [6.91, 1.6, 4.36], "O67": [5.61, 1.31, 9.44], "O68": [3.49, 10.64, 10.75], "O70": [10.66, 4.07, 6.63], "O71": [7.85, 3.17, 2.05], "O72": [0.39, 8.6, 4.52], "O73": [2.36, 3.49, 1.29], "O76": [3.56, 3.65, 3.88], "O77": [3.08, 7.87, 10.49], "O78": [6.22, 4.42, 4.71], "O79": [3.98, 1.1, 4.49], "O80": [1.11, 7.61, 8.05], "O81": [4.88, 7.21, 0.39], "O83": [9.89, 8.96, 5.92], "O84": [9.27, 2.53, 11.94], "O85": [0.64, 2.53, 8.47], "O86": [3.72, 11.28, 1.99], "O87": [1.76, 0.25, 0.38], "O88": [0.83, 3.76, 3.71], "O90": [5.47, 4.41, 7.61], "O91": [10.82, 11.38, 4.78], "O92": [9.89, 1.5, 6.79], "O93": [7.68, 8.4, 8.14], "O95": [3.08, 8.79, 3.04], "O96": [2.05, 6.41, 3.78], "O97": [9.37, 3.13, 4.38], "O101": [10.03, 3.55, 9.4], "O102": [12.09, 5.31, 8.61], "O103": [7.4, 12.27, 7.15], "O104": [0.98, 3.57, 11.11], "O106": [11.24, 6.0, 4.38], "O107": [6.45, 2.72, 11.74], "Ru108": [5.21, 2.67, 4.41]}}]}